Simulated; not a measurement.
{"material": "amorphous SiO₂/largely crystalline HfO₂ with an oxide layer of 75% Ga and 25% Be", "family": "dipole layers between amorphous silica and largely crystalline hafnia", "design": {"dopant": "Be", "codopant": "Ga", "share": 75}, "added_cations_1e14_per_cm2": {"Be": 1.81, "Ga": 5.44}, "method": "Learned potentials made this structure. NEP89 quenched the two films, and PET-MAD relaxed them, and then, with every mass set to 25 u, melted the middle of the stack at 5000 K, held it at 3200 K for 4.5 ps, cooled it to 1400 K in 9 ps and then to 100 K, and relaxed it. r²SCAN at 500 eV (PAW, Γ point, dipole correction) then relaxed it for up to 12 steps, towards 0.12 eV/Å. Atoms tagged 0 stayed where the potentials put them, and those tagged 2 moved as one body. The undoped stacks' and crystalline oxides' values were calculated beforehand in the DFT code, with the same PAW files. A threshold shift is the vacuum step of a blank, which is the same stack with a layer of HfO₂, less this stack's.", "check_against_measurements": "This method missed its check: for six elements, differences between mean shifts were 0.32 V off, where 0.25 was allowed and predicting no change gives 0.44. That supports a large change's direction, and not its size. The other quantities are unchecked. No measured shift was compared for Be. No measured shift was compared for Ga.", "limits": "There is no silicon channel, gate metal or fixed charge, and the layer was put at the interface by hand. The potentials have no explicit long-range electrostatics. PET-MAD's energies favour large dipoles more than r²SCAN's do, so it probably exaggerates differences between layers. The slab's free faces can set its gap. The melt's height is fixed by an assumed volume for each oxide, which the added thickness mostly repeats.", "note": "This is one small glass. Its step scatters from glass to glass by 0.6 to 1.2 V, depending on the layer, so only the mean of many is a prediction. A state's shares are as the DFT code divides it among the atoms, and another division would give other shares.", "zero_of_the_shifts": "The blank only adds HfO₂ to HfO₂, which should shift nothing, yet its vacuum step lies 0.26 ± 0.05 V from that of the stack with no layer, for an unknown cause. So the zero of these shifts is unsure by about that much, and those from the blank were mostly more negative than the measured ones.", "threshold_shift_of_all_cells_V": {"mean": 0.163, "standard_error": 0.08, "cells": 128, "mean_from_the_stack_with_no_layer": 0.428}, "r2SCAN": {"vacuum_step_hafnia_less_silica_eV": -2.562, "slab_gap_eV": 3.143, "highest_filled_state_shares": {"O": 0.96, "Si": 0.04, "Hf": 0.0, "Ga": 0.0, "Be": 0.0}, "lowest_empty_state_shares": {"O": 0.47, "Si": 0.05, "Hf": 0.01, "Ga": 0.47, "Be": 0.0}, "threshold_shift_V": 1.795, "largest_force_left_eV_per_angstrom": 0.109, "dopants": {"Be": {"effective_coordination_number": 2.92, "oxygen_bond_angstrom": 1.547, "share_of_its_oxygens_on_Si": 0.5, "share_of_its_oxygens_on_Hf": 0.5}, "Ga": {"effective_coordination_number": 3.83, "oxygen_bond_angstrom": 1.841, "share_of_its_oxygens_on_Si": 0.68, "share_of_its_oxygens_on_Hf": 0.21}}, "Si_O_Si_bridges": 38, "oxygens_on_one_Si": 21, "O_O_bonds": 0}, "structure_from_the_learned_potentials": {"cell_angstrom": [10.5, 10.5, 28.0], "elements": "O Si Si O O Si Si O O Si O O O O O O Si Si O O O O O Si O O O O O Si O O Si Si Si O O O O O Si O Si O O Si O Si O O O O O O Si Si Si O Si O Si O O O O O Si Si Si O O O O O Hf O O O O O Hf O Hf O Hf O O O O Hf O O O O O Hf O Hf Hf O Hf O O Hf Hf O O O O Hf O O Hf O O Hf Hf O Hf Hf O Hf Hf O O O Hf O O O O Hf O Hf O O Hf Hf O O O O O O Ga O Ga Ga O Ga O Be O O Ga O O O Be O Ga O O", "tags": "1000100101101101111100110000111110100111001011001001100111001011001001112222122121212212112222211222212112121122122112121111112121122112221111111111111111111111111", "positions_angstrom": [[1.341, 4.925, 9.575], [0.858, 0.258, 6.411], [0.683, 7.931, 6.063], [0.767, 7.976, 7.693], [2.418, 3.414, 13.32], [5.648, 7.048, 6.317], [1.409, 3.101, 6.476], [4.529, 4.885, 12.427], [6.904, 7.275, 5.265], [1.463, 2.433, 12.268], [9.386, 0.023, 14.897], [8.52, 2.298, 7.938], [7.063, 1.516, 9.686], [1.877, 0.959, 12.622], [2.857, 6.079, 7.783], [3.777, 6.452, 18.536], [2.835, 7.982, 11.006], [4.015, 3.856, 13.622], [6.647, 5.789, 11.14], [1.923, 8.781, 9.94], [10.346, 3.455, 6.218], [1.143, 9.414, 5.529], [0.865, 1.781, 15.057], [9.333, 9.115, 10.992], [4.306, 6.373, 5.662], [8.108, 4.556, 6.717], [7.948, 8.412, 7.35], [8.141, 2.042, 5.465], [10.328, 9.12, 12.204], [8.185, 2.697, 9.525], [9.204, 5.316, 11.717], [4.256, 8.674, 11.041], [7.892, 10.196, 15.512], [8.178, 8.204, 5.729], [6.866, 0.152, 10.497], [1.36, 10.481, 7.934], [1.685, 6.778, 5.535], [1.767, 2.639, 10.692], [6.466, 9.505, 9.366], [2.263, 7.798, 12.509], [8.206, 0.493, 6.019], [6.148, 6.028, 7.466], [9.022, 3.758, 12.273], [6.993, 0.261, 7.114], [8.472, 7.719, 10.992], [0.45, 0.25, 15.294], [1.627, 2.932, 8.063], [8.802, 3.104, 6.542], [9.977, 9.362, 9.521], [5.395, 8.51, 7.047], [6.852, 3.969, 8.968], [9.856, 3.141, 9.695], [3.169, 6.527, 10.392], [9.749, 0.4, 6.533], [2.838, 5.842, 6.189], [0.944, 3.353, 9.489], [8.265, 6.18, 10.715], [7.543, 8.636, 15.51], [6.639, 9.308, 7.782], [1.596, 1.596, 5.843], [10.197, 6.271, 15.771], [2.412, 4.269, 5.903], [8.286, 10.304, 11.18], [7.963, 3.171, 11.176], [9.667, 7.594, 5.54], [8.064, 9.692, 5.024], [2.848, 5.449, 9.278], [0.899, 9.18, 8.784], [7.376, 5.182, 8.034], [8.35, 5.935, 9.106], [8.32, 3.761, 13.748], [4.053, 4.338, 9.441], [4.539, 6.602, 21.165], [4.209, 8.351, 22.976], [3.06, 10.102, 22.55], [7.018, 4.852, 22.929], [0.554, 1.395, 19.314], [9.462, 8.354, 22.973], [7.06, 10.105, 20.97], [6.064, 3.509, 16.968], [0.396, 1.352, 21.443], [2.71, 8.646, 18.03], [5.653, 4.851, 21.451], [8.427, 8.207, 18.563], [3.063, 3.101, 22.547], [1.765, 4.857, 22.926], [0.9, 4.85, 19.391], [7.066, 6.596, 20.968], [0.814, 2.833, 17.28], [4.627, 8.183, 17.661], [4.536, 3.102, 21.157], [4.535, 10.104, 21.165], [9.787, 6.605, 21.16], [1.764, 1.352, 22.916], [9.461, 4.857, 22.976], [1.59, 10.1, 18.759], [0.509, 8.295, 19.284], [8.316, 6.602, 22.553], [5.651, 1.354, 21.454], [9.459, 1.348, 22.971], [8.314, 3.103, 22.558], [4.532, 7.884, 15.772], [1.811, 3.106, 20.963], [1.93, 3.152, 18.86], [9.677, 1.579, 17.649], [7.066, 3.102, 20.972], [2.989, 0.98, 18.624], [9.787, 3.106, 21.168], [10.366, 7.414, 14.689], [7.291, 3.29, 18.799], [9.781, 10.102, 21.155], [7.02, 8.351, 22.922], [7.606, 4.243, 15.485], [1.811, 10.099, 20.962], [1.815, 6.601, 20.963], [4.616, 1.49, 17.647], [7.27, 6.518, 18.886], [4.205, 1.356, 22.975], [4.522, 4.911, 17.38], [3.063, 6.601, 22.551], [6.38, 5.705, 14.545], [1.77, 3.559, 15.582], [1.78, 6.508, 18.653], [6.05, 6.471, 17.27], [8.405, 4.92, 18.908], [2.368, 4.844, 17.308], [0.402, 4.856, 21.448], [0.515, 4.96, 15.271], [1.768, 8.354, 22.92], [10.446, 3.004, 12.487], [1.464, 9.744, 14.522], [8.314, 10.101, 22.552], [7.017, 1.356, 22.93], [7.134, 10.14, 18.823], [5.966, 8.346, 19.329], [4.207, 4.848, 22.97], [0.4, 8.355, 21.445], [5.649, 8.353, 21.451], [3.895, 3.275, 18.413], [8.198, 0.109, 17.105], [5.96, 1.425, 19.262], [8.415, 1.491, 19.157], [5.493, 10.095, 17.551], [3.745, 4.414, 15.168], [5.565, 4.477, 10.333], [5.846, 4.822, 19.293], [5.802, 6.142, 12.81], [6.183, 7.532, 15.102], [8.506, 3.01, 16.937], [0.792, 8.279, 13.43], [6.743, 0.676, 14.96], [9.878, 7.876, 18.262], [0.176, 6.881, 17.281], [5.112, 2.702, 13.572], [5.017, 9.379, 12.464], [5.883, 7.901, 13.231], [8.673, 5.772, 16.029], [0.5, 10.482, 16.982], [2.516, 0.021, 13.584], [4.041, 10.261, 13.756], [5.042, 1.13, 14.472], [3.88, 1.633, 15.855], [5.856, 0.289, 11.723]]}, "structure_after_r2SCAN": {"cell_angstrom": [10.5, 10.5, 28.0], "elements": "O Si Si O O Si Si O O Si O O O O O O Si Si O O O O O Si O O O O O Si O O Si Si Si O O O O O Si O Si O O Si O Si O O O O O O Si Si Si O Si O Si O O O O O Si Si Si O O O O O Hf O O O O O Hf O Hf O Hf O O O O Hf O O O O O Hf O Hf Hf O Hf O O Hf Hf O O O O Hf O O Hf O O Hf Hf O Hf Hf O Hf Hf O O O Hf O O O O Hf O Hf O O Hf Hf O O O O O O Ga O Ga Ga O Ga O Be O O Ga O O O Be O Ga O O", "tags": "1000100101101101111100110000111110100111001011001001100111001011001001112222122121212212112222211222212112121122122112121111112121122112221111111111111111111111111", "positions_angstrom": [[1.287, 4.946, 9.535], [0.858, 0.258, 6.411], [0.683, 7.931, 6.063], [0.767, 7.976, 7.693], [2.433, 3.566, 13.204], [5.648, 7.048, 6.317], [1.409, 3.101, 6.476], [4.543, 5.052, 12.291], [6.904, 7.275, 5.265], [1.494, 2.511, 12.213], [9.38, 0.167, 14.724], [8.52, 2.298, 7.938], [7.06, 1.528, 9.655], [1.976, 1.072, 12.605], [2.857, 6.079, 7.783], [3.749, 6.732, 18.312], [2.828, 8.0, 11.001], [4.028, 4.033, 13.486], [6.692, 5.854, 11.072], [1.924, 8.826, 9.954], [10.346, 3.455, 6.218], [1.143, 9.414, 5.529], [0.822, 1.975, 14.93], [9.333, 9.181, 10.956], [4.306, 6.373, 5.662], [8.108, 4.556, 6.717], [7.948, 8.412, 7.35], [8.141, 2.042, 5.465], [10.382, 9.32, 12.117], [8.176, 2.706, 9.511], [9.25, 5.328, 11.64], [4.304, 8.587, 11.023], [7.883, 10.387, 15.347], [8.178, 8.204, 5.729], [6.835, 0.181, 10.462], [1.36, 10.481, 7.934], [1.685, 6.778, 5.535], [1.784, 2.679, 10.643], [6.458, 9.502, 9.366], [2.281, 7.9, 12.523], [8.206, 0.493, 6.019], [6.148, 6.028, 7.466], [9.048, 3.785, 12.198], [6.993, 0.261, 7.114], [8.556, 7.74, 10.995], [0.424, 0.438, 15.149], [1.627, 2.932, 8.063], [8.802, 3.104, 6.542], [9.961, 9.404, 9.481], [5.395, 8.51, 7.047], [6.852, 3.969, 8.968], [9.847, 3.136, 9.696], [3.056, 6.527, 10.41], [9.749, 0.4, 6.533], [2.838, 5.842, 6.189], [0.922, 3.369, 9.457], [8.317, 6.218, 10.663], [7.486, 8.843, 15.445], [6.639, 9.308, 7.782], [1.596, 1.596, 5.843], [10.117, 6.484, 15.609], [2.412, 4.269, 5.903], [8.224, 10.305, 11.188], [7.957, 3.173, 11.16], [9.667, 7.594, 5.54], [8.064, 9.692, 5.024], [2.807, 5.458, 9.271], [0.899, 9.18, 8.784], [7.376, 5.182, 8.034], [8.381, 5.95, 9.064], [8.349, 3.838, 13.672], [4.027, 4.37, 9.453], [4.509, 6.888, 20.952], [4.179, 8.637, 22.763], [3.03, 10.387, 22.337], [6.987, 5.138, 22.716], [0.528, 1.677, 19.118], [9.432, 8.64, 22.76], [7.03, 10.391, 20.757], [6.011, 3.707, 16.799], [0.366, 1.638, 21.23], [2.683, 8.925, 17.84], [5.623, 5.137, 21.238], [8.406, 8.484, 18.383], [3.033, 3.387, 22.334], [1.735, 5.143, 22.713], [0.882, 5.136, 19.183], [7.036, 6.882, 20.755], [0.774, 3.114, 17.091], [4.58, 8.479, 17.44], [4.506, 3.388, 20.944], [4.505, 10.39, 20.952], [9.757, 6.891, 20.947], [1.734, 1.638, 22.703], [9.431, 5.143, 22.763], [1.584, 10.384, 18.57], [0.48, 8.575, 19.08], [8.286, 6.888, 22.34], [5.621, 1.64, 21.242], [9.429, 1.633, 22.758], [8.284, 3.389, 22.345], [4.475, 8.058, 15.582], [1.781, 3.392, 20.75], [1.905, 3.43, 18.653], [9.654, 1.831, 17.475], [7.036, 3.388, 20.759], [2.96, 1.274, 18.375], [9.757, 3.392, 20.955], [10.219, 7.626, 14.522], [7.265, 3.549, 18.614], [9.75, 10.388, 20.942], [6.99, 8.637, 22.709], [7.558, 4.404, 15.32], [1.781, 10.385, 20.75], [1.785, 6.887, 20.75], [4.606, 1.793, 17.417], [7.248, 6.788, 18.675], [4.175, 1.642, 22.763], [4.48, 5.188, 17.153], [3.033, 6.887, 22.338], [6.329, 5.826, 14.426], [1.731, 3.798, 15.391], [1.753, 6.789, 18.435], [6.045, 6.744, 17.038], [8.366, 5.188, 18.752], [2.334, 5.123, 17.096], [0.372, 5.142, 21.236], [0.484, 5.206, 15.091], [1.738, 8.64, 22.707], [10.471, 3.045, 12.452], [1.468, 9.892, 14.475], [8.284, 10.387, 22.339], [6.987, 1.642, 22.718], [7.104, 10.404, 18.611], [5.928, 8.609, 19.114], [4.177, 5.133, 22.758], [0.37, 8.641, 21.232], [5.619, 8.639, 21.238], [3.856, 3.565, 18.2], [8.183, 0.375, 16.922], [5.926, 1.707, 19.062], [8.395, 1.742, 18.988], [5.469, 10.38, 17.345], [3.734, 4.626, 15.012], [5.554, 4.544, 10.309], [5.813, 5.114, 19.074], [5.815, 6.32, 12.678], [6.185, 7.652, 15.036], [8.476, 3.264, 16.809], [0.786, 8.442, 13.353], [6.773, 0.888, 14.767], [9.857, 8.167, 18.057], [0.12, 7.134, 17.09], [5.146, 2.898, 13.427], [5.01, 9.443, 12.395], [5.983, 8.045, 13.157], [8.613, 5.951, 15.887], [0.45, 10.708, 16.838], [2.568, 0.112, 13.564], [4.08, 10.344, 13.704], [5.068, 1.29, 14.259], [3.874, 1.833, 15.624], [5.783, 0.38, 11.646]]}, "run_times": ["melt and quench of 2 cells with the learned potential PET-MAD, 64 runs (163 atoms): 2,956 to 6,486 s each on 4 vCPUs (AMD EPYC).", "r²SCAN relaxation, 128 runs (163 atoms): 114 to 1,093 s each on 16 vCPUs (AMD EPYC, Intel Xeon).", "HSE06 single point, 4 runs (163 atoms): 380 to 1,127 s each on 16 vCPUs (AMD EPYC, Intel Xeon)."]}